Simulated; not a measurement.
{"formula": "V12CrSn3", "space_group": "Pmmm", "property": "magnetic moments under pressure", "method": {"name": "r²SCAN, from cells of slightly less and more volume with the shape and atoms relaxed, at 0 K", "program": "dft", "known_error": "In our tests of r²SCAN on three strongly magnetic metals, the net moment's fall with pressure was within 12% of the measured one in two of them, but three times too small in YFe₂, and in 29 crystals whose d ln m/d ln V was 1 or more, another meta-GGA found no magnetic order in half, and typically differed by a factor of two in the rest."}, "notes": ["The values leave out spin–orbit coupling.", "The remaining notes are on the crystal's structure and ground state.", "r²SCAN puts the magnetic metals Cr, Fe and Co too low in energy beside many of their compounds, so one that has been made can seem unstable, most of all where that element is among its competing phases.", "r²SCAN can give a metal moments that are too large, or that the real one lacks, and can choose the wrong order."], "caution": "The crystal's structure or ground state is in some doubt; see the notes after the results.", "values": {"log_moment_slope_with_log_volume": 7.87, "hydrostatic_bulk_modulus_GPa": 128}, "structure": {"cell": {"a": 4.88, "b": 4.928, "c": 9.775}, "sites": [["V", "2i", 0.263, 0, 0], ["V", "2j", 0.2498, 0, 0.5], ["V", "2r", 0, 0.5, 0.1146], ["V", "2r", 0, 0.5, 0.3693], ["V", "4v", 0.5, 0.2632, 0.2363], ["Cr", "1f", 0.5, 0.5, 0], ["Sn", "1h", 0.5, 0.5, 0.5], ["Sn", "2q", 0, 0, 0.2481]], "relaxed_in": "r²SCAN", "starting_structure": "a calculated one from the Alexandria database"}, "ground_state": {"method": "r²SCAN", "program": "dft", "energy_above_hull_meV_per_atom": 39, "magnetic_order": "antiferromagnetic"}, "notes_on_the_results": {"notes": ["With 2% less and more volume (steps of 0.02 in ln V), and the shape and atoms relaxed, in the same magnetic order, the pressure changes by +2.75 and −2.37 GPa, which is a bulk modulus of 128 GPa. Each 1% of volume changes a by 0.31%, b by 0.38% and c by 0.31%.", "The integral of the spin density's size, which is 0.71 μB per atom, changes by −16.21% when squeezed and by +15.26% when stretched, so d ln m/d ln V is 7.87.", "The remaining notes are on the crystal's structure and ground state.", "In its magnetic order, a distortion shifts atoms by up to 0.01 Å, which is averaged out in the structure that is given."]}, "run_times": {"this_property": ["r²SCAN relaxation in a fixed cell, 9 runs (32 atoms, 196 k-points, spin-polarised): from 3.2 min (4 steps) to 5.3 min (6 steps) on 16 vCPUs (Intel Xeon), summing to 37 min."]}}